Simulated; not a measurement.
{"formula": "Ra(OH)Cl", "space_group": "Pnma", "property": "spin–orbit splittings at the band edges", "method": {"name": "r²SCAN with spin–orbit coupling", "program": "dft", "known_error": "In our tests on 11 semiconductors with no atom heavier than tellurium, r²SCAN's split-off energies were typically 5% under the measured ones (in Carrier and Wei, arXiv:cond-mat/0403409), while its gaps are usually too narrow, and its spin splittings have had only one test against measurement (Sakano et al., arXiv:1205.3005)."}, "notes": ["The bands, and so the gap, were made self-consistent with spin–orbit coupling, with no atom moved.", "The crystal has an inversion, which with time reversal keeps every level twofold, so no band's spins are split.", "Coordinates of k are in the reciprocal axes of the conventional cell.", "The remaining notes are on the crystal's structure and ground state.", "Nearly all the compounds of Ra from which the hull is built are copies of like elements' compounds, so a missing competing phase is likelier than usual.", "The gap in r²SCAN is typically 20 to 30% too narrow, by our tests."], "values": {"r²SCAN_gap_without_the_coupling_eV": 5.32, "r²SCAN_gap_with_the_coupling_eV": 5.27, "valence_top_at": "near k = (0, 0.36, 0)", "conduction_bottom_at": "Γ", "valence_spin_splitting_meV": 0, "valence_spin_splitting_coefficient_α_eV_Å": 0, "conduction_spin_splitting_meV": 0, "conduction_spin_splitting_coefficient_α_eV_Å": 0}, "structure": {"cell": {"a": 7.59, "b": 4.937, "c": 8.361}, "sites": [["Ra", "4c", 0.1886, 0.25, 0.1068], ["O", "4c", 0.3321, 0.25, 0.4254], ["H", "4c", 0.212, 0.25, 0.4641], ["Cl", "4c", 0.4985, 0.25, 0.8266]], "relaxed_in": "r²SCAN", "starting_structure": "a guess, made by putting other elements into another crystal's structure, with its cell estimated from like compounds, by learned potentials and a fit to DFT's volumes"}, "ground_state": {"method": "r²SCAN", "program": "dft", "energy_above_hull_meV_per_atom": 0, "magnetic_order": "none"}, "notes_on_the_results": {"notes": ["Without the coupling, neither edge is a threefold level that lies clear of the other bands, so no split-off energy is given."]}, "run_times": {"this_property": ["r²SCAN+SOC single point with band energies (16 atoms, 45 k-points, with a search for the band edges over many further k-points): 8.7 min on 16 vCPUs (Intel Xeon)."]}}